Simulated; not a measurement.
{"material": "amorphous Si₆₀H₂₁N₁₉ at 2.312 g/cm³", "nominal_atomic_percent": {"H": 21.0, "N": 19.0, "Si": 60.0}, "how_its_cells_were_made": "Learned potentials (NEPs) cooled 6 melts of about 115 atoms (starting temperature 2900 to 3300 K) at 6.4 to 29 K/ps, at the stated density. Of several coolings of each, the amorphous one of lowest energy was annealed by the learned potential PET-MAD. The amorphous ones were 6 from NEP89. VASP, in r²SCAN+rVV10 without spin, then relaxed each glass's atoms at 0 K. Springs hindered gas molecules from forming while it was hot. The density is an input. So fast a quench leaves far more dangling bonds than a real film has, and the composition may really crystallise or unmix.", "cells": 6, "density": {"method": "It's an input.", "g_per_cm3": 2.31}, "pressure": {"method": "The static pressure at that density, in r²SCAN+rVV10 by our DFT code.", "known_error": "It was within 1.5 GPa of VASP's in 19 films. It depends on the quench, and isn't a prediction of a deposited film's stress.", "gpa": 1.8}, "thermal_conductivity": {"method": "Calculated by the harmonic theory of Allen and Feldman, in r²SCAN+rVV10 without spin, by our plane-wave PAW DFT code. That relaxed each cell's atoms again at its volume, to 0.003 eV/Å, and found its force constants by perturbation theory, at 500 eV and the k-point (¼, ¼, ¼). They were interpolated to 4×4×4 wavevectors. The long-ranged forces of the Born charges are left out in every cell, and the levels there are smeared by 0.05 eV. A mode's diffusivity sums its couplings to the others by the heat flux, and we gave that sum's delta function a Gaussian's standard deviation of 1.2 to 1.3 meV, which is four spacings of the lower half of the modes. The modes have Bose–Einstein statistics, and the structure is frozen at every temperature. Anharmonicity, the long free paths of sound waves, any electrons' heat and a film's interfaces are left out.", "known_error": "It failed its check, and can read far too low. For 17 films of silicon nitride, silicon and carbon at room temperature, it gave a median 0.7 of the measured value, and 0.4 to 1.0 for eight in ten. It told them apart no better than one constant does. Hydrogenated silicon came out at a third of the measured value, and a bulk diamond-like carbon at under a tenth. Three carbon films read 0.8 to 1.5 at room temperature, and 0.4 to 0.9 at 100 K.", "numerical_tests": "In tests on ten networks' cells, more k-points moved the value at 300 K by 1% or less, and the Born charges' forces by up to 3%. Twice the atoms raised silicon's by 11%. VASP's force constants, with our own sum, agreed within about 1% in one cell.", "cautions": ["Some of these results are doubtful; see the notes after them."], "at_300_k_w_per_m_k": 0.662, "its_standard_error_over_the_cells": 0.01, "by_cell_at_300_k_w_per_m_k": {"1": 0.673, "2": 0.659, "3": 0.626, "4": 0.702, "5": 0.662, "6": 0.647}, "thermal_diffusivity_at_300_k_mm2_per_s": 0.364, "by_temperature_w_per_m_k": {"100 K": 0.364, "150 K": 0.494, "200 K": 0.575, "250 K": 0.627, "300 K": 0.662, "400 K": 0.702, "500 K": 0.724, "600 K": 0.738}, "notes_on_the_results": {"cautions": ["In every cell, halving or doubling the Gaussian changes the value at 100 K by 11 to 14%.", "Cell 6: Its response to a field was very uneven, or off by over 10% by the program's estimate, so it was run again without the field."]}}, "minimum_thermal_conductivity": {"method": "Cahill and Pohl's formula, for comparison, with the speeds of sound from Voigt's averages of VASP's r²SCAN+rVV10 elastic constants. For those a learned potential proposed how the ions follow a strain.", "known_error": "For 17 films, the value at 300 K was a median 0.75 of the measured one, and 0.55 to 1.5 for eight in ten. It told them apart no better than one constant does.", "longitudinal_and_transverse_speeds_km_per_s": [7.6, 4.34], "at_300_k_w_per_m_k": 1.2, "at_high_temperature_w_per_m_k": 1.5}, "thermodynamics": {"method": "Our harmonic sums over the same r²SCAN+rVV10 modes of our DFT code, at constant volume.", "known_error": "They weren't checked against measurements. They leave out anharmonicity, expansion, the glass transition and the configurational entropy.", "heat_capacity_j_per_g_k": {"100 K": 0.267, "150 K": 0.437, "200 K": 0.58, "250 K": 0.695, "300 K": 0.785, "400 K": 0.913, "500 K": 0.994, "600 K": 1.05}, "vibrational_entropy_at_300_k_j_per_k_and_mole_of_atoms": 14.1, "zero_point_energy_mev_per_atom": 110.0}, "vibrations": {"method": "Our sums over the same harmonic r²SCAN+rVV10 modes and Allen–Feldman diffusivities of our DFT code, with the cells pooled. A participation ratio is 1 where all atoms share a mode's energy equally.", "known_error": "They weren't checked against measurements. In four cells of various glasses, VASP's wavenumbers agreed within about 5 cm⁻¹ (root mean square). So small a cell describes the lowest band poorly, and overstates a localised mode's participation ratio.", "columns": ["per cent of the modes", "their mean diffusivity in mm²/s", "per cent of the conductivity at 300 K", "their mean participation ratio at Γ"], "by_wavenumber_per_cm": {"0 to 200": [18.4, 0.674, 53.1, 0.37], "200 to 400": [24.2, 0.385, 35.0, 0.38], "400 to 600": [24.2, 0.142, 10.1, 0.25], "600 to 800": [11.4, 0.045, 1.0, 0.09], "800 to 1000": [12.2, 0.049, 0.7, 0.1], "1000 to 1200": [2.5, 0.03, 0.1, 0.05], "1400 to 1600": [0.1, 0.0, 0.0, 0.02], "1800 to 2000": [0.1, 0.0, 0.0, 0.01], "2000 to 2200": [3.4, 0.002, 0.0, 0.01], "2200 to 2400": [3.0, 0.002, 0.0, 0.01], "3400 to 3600": [0.4, 0.0, 0.0, 0.01]}}, "run_times": ["r²SCAN+rVV10 relaxation, perturbation theory and Allen–Feldman sums in our DFT code, 6 runs (115 atoms): 684 to 839 s each on 16 vCPUs (AMD EPYC).", "r²SCAN+rVV10 relaxation, perturbation theory with a field and Allen–Feldman sums in our DFT code (115 atoms): 815 s on 16 vCPUs (AMD EPYC)."]}